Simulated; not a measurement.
{"formula": "Sc4Rh3Al", "space_group": "P4/mmm", "property": "optical response and colour of a metal", "method": {"name": "r²SCAN", "program": "dft", "known_error": "In our tests on 21 metals, its reflectance near 633 nm missed the measured one by 4 percentage points in the median, but by 19 to 28 in copper, TiN and AuAl₂, and in an earlier test by 38 in VN."}, "notes": ["The spectrum is that of independent particles, without local fields or spin–orbit coupling. The free electrons' damping isn't calculated, but taken as 0.1 eV. The transitions between bands are smeared by 0.1 eV, and their lifetimes, which would smooth peaks and dips, are left out.", "A reflectance is a flat surface's at normal incidence, and the colour is that of its mirror reflection in daylight. They and ε are means over polarisations. The film is free-standing and has that mean ε, and the sunlight is AM1.5G. The sphere is far smaller than the wavelength, and a value for a range is a mean over photon energy. The dip is the lowest clear local minimum from 390 to 750 nm, and its place is only rough.", "The lowest plasmon is taken as the first energy at which ε₁ rises through zero with an ε₂ under 2, or under 5 if that zero is sharp. The strongest peak of energy loss can lie far higher. Over 8 eV ε₁ often grazes zero, so the plasmon can be many eV wide, and another zero could have counted. Its energy hasn't been tested against measurement."], "values": {"unscreened_plasma_energy_of_free_electrons_eV": 4.19, "least_unscreened_plasma_energy_over_polarisations_eV": 3.92, "polarisation_of_plasmon_and_onset": "along c", "lowest_plasmon_eV": 12.93, "interband_onset_eV": null, "reflectance_percent": {"450 nm": 36, "550 nm": 34, "633 nm": 48, "650 nm": 50}, "permittivity_at_633_nm": {"ε1": -2.7, "ε2": 8.9}, "dip_in_reflectance": {"wavelength_nm": 510, "reflectance_percent": 30}, "interband_ε2": {"0.5 eV": 86, "0.75 eV": 52, "1 eV": 32, "1.25 eV": 23, "1.5 eV": 16, "2 eV": 8.5, "3 eV": 11, "5 eV": 10}, "plasmonic_quality_−ε1/ε2_at_633_nm": 0.3, "colour_CIELAB": {"L*": 67, "a*": 13, "b*": 2, "C*": 13}, "sunlight_absorbed_by_an_opaque_piece_percent": 43, "daylight_through_a_10_nm_film_percent": 48, "width_of_hyperbolic_range_eV": 0.0, "absorption_of_a_small_sphere_in_water_um2_per_um3": {"400 to 700 nm": 19, "700 to 1350 nm": 6.7}, "mean_interband_ε2_from_800_to_2500_nm": 39}, "structure": {"cell": {"a": 4.567, "c": 6.622}, "sites": [["Sc", "4i", 0, 0.5, 0.2409], ["Rh", "1a", 0, 0, 0], ["Rh", "1b", 0, 0, 0.5], ["Rh", "1c", 0.5, 0.5, 0], ["Al", "1d", 0.5, 0.5, 0.5]], "relaxed_in": "r²SCAN", "starting_structure": "a calculated one from the Alexandria database"}, "ground_state": {"method": "r²SCAN", "program": "dft", "energy_above_hull_meV_per_atom": 58, "magnetic_order": "none"}, "notes_on_the_results": {"notes": ["The free electrons' plasma energy is 4.19 eV (3.9 across c and 4.7 along c). The plasmon is given for light polarised along c, where the crystal conducts best. That polarisation's ε₁ first rises through zero at 2.19 eV, but with an ε₂ of 7.8 that is too damped to count as a plasmon. The lowest zero that is sharp, or has little loss, is the plasmon at 12.93 eV.", "Up to 8 eV, the mean ε₂ of the transitions between bands has a local peak of 17 at 4.2 eV. For light polarised along c, the ε₂ of the transitions between bands is already over 1 at 0.3 eV, the lowest energy that is looked at, so no onset is given. A clear window, in which it stays under 1 just above the plasmon, is looked for only where the plasmon lies under 5 eV.", "At 633 nm, depending on the polarisation, it reflects 46% across c and 51% along c, a contrast of 5 points.", "Between 0.5 and 5 eV, a small sphere of it in water absorbs with its most prominent peak at 2.11 eV, where its cross-section for each volume is 25 μm² per μm³ and ε is −1.2 + 7.8i for the polarisation that absorbs most. By 5 eV that cross-section has risen further, to 50. The sphere's plasmon needs ε₁ near −3.5 and a small ε₂.", "From 4.18 eV to 4.48 eV, ε₁ is negative for one polarisation and positive for another. But to count as hyperbolic it has to be larger in size than ε₂ in both, and no such range is 0.05 eV wide. Within that stretch it comes nearest at 4.24 eV, where ε is 1.1 + 17i across c and −0.43 + 15i along c."]}, "run_times": {"this_property": ["r²SCAN single point with independent-particle optics (8 atoms, 490 k-points, 245-point k-mesh for the optics, 128 bands, k·p interpolation between the k-points): 72 s on 4 vCPUs (AMD EPYC)."]}}